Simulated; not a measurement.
{"formula": "GaAl3N4", "space_group": "Pm", "property": "point defect", "of": {"defect": "Al on Ga's site"}, "method": {"name": "HSE06 supercell at one k-point, with the atoms held where r²SCAN left them after a search in PBEsol, and corrected for its size", "program": "VASP 6.6.1, with our DFT code for the band gap and the permittivities, and pydefect 0.10.1 for the correction", "known_error": "This sort of defect wasn't checked systematically, but donors' levels deeper than 0.1 eV were 0.3 eV from measured ones on average, and anion vacancies' 0.5 eV."}, "notes": ["Charges from +2 to −2 were calculated, in a supercell of 64 atoms whose images lie 9.7 Å apart. There, at one mean-value k-point, away from Γ, VASP relaxed 13 defect structures with PBEsol, and then, with r²SCAN, the best at each charge that the defect held. A relaxation stops, often at its first step in the second functional, once it is predicted to gain under 4 meV more in the first or 8 meV in the second, and that gain is counted. One that runs out of steps may have up to 50 meV left. The size correction (after Kumagai and Oba) uses a static permittivity of 8.1 to 9.4 by axis.", "VASP then ran HSE06 on one of the defect's structures and on the perfect cell, with the atoms held. Those are the states that were stable in r²SCAN or might become so, and the hybrid hasn't tested any other charge. The valence-band top is the perfect cell's highest level, moved by r²SCAN's step from its k-point to the true top, and the gap of 4.9 eV is HSE06's by our DFT code.", "An electron that might trap itself beside it wasn't sought. Only the nearest neighbours are listed, so longer bonds may be left out.", "The remaining notes are on the crystal's structure and ground state.", "The gap in r²SCAN is typically 20 to 30% too narrow, by our tests."], "caution": "Some of these results are doubtful; see the notes after them.", "values": {"host_band_gap_eV": 4.93, "stable_charges": [0], "transition_levels": []}, "structure": {"cell": {"a": 5.038, "b": 3.125, "c": 5.411, "beta": 90.04}, "sites": [["Ga", "1a", 0, 0, 0], ["Al", "1a", 0.4985, 0, 0.3346], ["Al", "1b", 0.4988, 0.5, 0.8313], ["Al", "1b", 0.9992, 0.5, 0.4989], ["N", "1a", 0.3888, 0, 0.9999], ["N", "1a", 0.8761, 0, 0.3403], ["N", "1b", 0.3768, 0.5, 0.4991], ["N", "1b", 0.8741, 0.5, 0.8255]], "relaxed_in": "r²SCAN", "starting_structure": "a calculated one from the Materials Project"}, "ground_state": {"method": "r²SCAN", "program": "our DFT code", "energy_above_hull_meV_per_atom": 4, "magnetic_order": "none"}, "notes_on_the_results": {"notes": ["The defect is neutral at every Fermi level, with no level found in the gap. No positive state was found to be stable in the gap. No negative state was found to be stable in the gap.", "Counting from the valence-band top, the study from r²SCAN's energies, in the same gap, has no level in the gap.", "At a charge of 0, it has 4 N at 1.87 to 1.90 Å, where Ga had 4 N at 1.93 to 1.96 Å.", "HSE06 often makes so wide a gap too narrow, by a few tenths of an eV or, in the widest, by over 2 eV, so levels may lie further from one edge or both than is given, and one just inside the true gap may be missed.", "Another form of this crystal is 3 meV per atom lower, so this one may be unstable to a distortion that this supercell can't hold."]}, "run_times": {"this_property": ["Our DFT code, r²SCAN single point (8 atoms, 108 k-points): 5 s on 4 vCPUs (AMD EPYC 9R45).", "Our DFT code, HSE06 single point with band energies (8 atoms, 72 k-points, bands at 2 k-points): 32 s on 16 vCPUs (Intel Xeon).", "Our DFT code, r²SCAN single point with band energies (8 atoms, 216 k-points, bands at 4 k-points): 9 s on 4 vCPUs (Intel Xeon Platinum 8375C).", "Our DFT code, r²SCAN DFPT Γ-point phonons, permittivity and Born charges with their ground state (8 atoms, 108 k-points, further k-points of its own for the field's response): 11 s on 16 vCPUs (Intel Xeon).", "pydefect, finite-size charge corrections, 14 runs: 2 to 3 s each on 4 vCPUs (Intel Xeon), summing to 29 s.", "Its runs, timed or not, include those on the perfect crystal, and the semilocal search for the defect's structures."]}}